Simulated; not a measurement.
{"formula": "CaWO4", "space_group": "I4_1/a", "property": "an insulator's gap by self-consistent GW, with excitons in the screening", "method": {"name": "QSGW with the vertex, starting from the crystal as relaxed in r²SCAN", "program": "VASP 6.6.1; our DFT code", "as_run": ["QSGW with the vertex, by VASP on top of our DFT code's G₀W₀, on the structure that r²SCAN relaxed in our DFT code, without spin–orbit coupling or phonons. Starting from HSE06, the levels and orbitals are iterated in both G and the screening, first plainly and then with the attraction between electrons and holes in the screening."], "by_quantity": ["band gap, least direct gap: QSGW with the vertex"], "in_general": "Quasiparticle self-consistent GW, with a vertex that adds the attraction between electrons and holes to its screening, and so removes most of plain QSGW's excess. A like method missed measured gaps by 0.3 eV on average over 101 crystals (Großmann and colleagues, 2025). Spin–orbit coupling and phonons, which both narrow gaps, are left out. Our DFT code calculates the first step and VASP the further cycles. Our own scripts extrapolate the first step in plane waves and k-points, add the cycles' change, corrected for their coarse mesh, and interpolate onto denser bands.", "caveats": ["The vertex's step is from 16 k-points, with 38 filled bands and 16 empty ones. The numerical error is about ±0.44 eV, its largest part from the vertex's bands and cycles."]}, "notes": ["QSGW with the vertex, by VASP on top of our DFT code's G₀W₀, on the structure that r²SCAN relaxed in our DFT code, without spin–orbit coupling or phonons. Starting from HSE06, the levels and orbitals are iterated in both G and the screening, first plainly and then with the attraction between electrons and holes in the screening.", "The attraction between electrons and holes makes the electrons screen more strongly, and that is what narrows the gap.", "Spin–orbit coupling on W can narrow the gap by tenths of an eV or more where its p or d states form a band edge, above all a degenerate one."], "caution": "Some of these results are doubtful; see the notes after them.", "structure": {"origin_choice": 2, "cell": {"a": 5.241, "c": 11.345}, "sites": [["Ca", "4a", 0, 0.25, 0.125], ["W", "4b", 0, 0.25, 0.625], ["O", "16f", 0.1539, 0.0086, 0.7109]], "relaxed_in": "r²SCAN", "starting_structure": "a measured one from the Crystallography Open Database"}, "values": {"band_gap_by_QSGW_with_the_vertex_in_eV": 7.42, "least_direct_gap_by_QSGW_with_the_vertex_in_eV": 7.42}, "notes_on_the_results": {"notes": ["Band gap by QSGW with the vertex: 7.42 eV, direct, at Γ. Other k-points, in another valley or along a flat band, lie so near an edge in energy that whether the gap is direct is too close to tell.", "Between the two edge states HSE06 gives a gap of 5.70 eV, one step of GW from it gives 6.90, QSGW gives 7.73 and QSGW with the vertex gives 7.42."], "on_the_method": {"uncertainty_of_the_calculation": {"band gap": "0.44 eV"}}}, "run_times": {"this_calculation": ["Our DFT code, G₀W₀@HSE06 quasiparticle energies with their ground state, 2 runs (12 atoms, 402 bands, 100 eV screening cutoff): 3.4 min (16 k-points) and 7.8 min (32 k-points) on 4 vCPUs (Intel Xeon).", "Our DFT code, G₀W₀@r²SCAN quasiparticle energies with their ground state, 2 runs (12 atoms, 16 k-points): 2.1 min (402 bands, 100 eV screening cutoff) and 3.5 min (443 bands, 105 eV screening cutoff) on 4 vCPUs (Intel Xeon).", "Our DFT code, G₀W₀@r²SCAN quasiparticle energies with their ground state, 2 runs (12 atoms, 16 k-points): 8.5 min (812 bands, 165 eV screening cutoff) and 14 min (1,545 bands, 260 eV screening cutoff) on 16 vCPUs (Intel Xeon).", "Our DFT code, r²SCAN single point with band energies (12 atoms, 75 k-points, bands at 5 k-points): 11 s on 4 vCPUs (Intel Xeon)."]}}